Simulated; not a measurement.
{"capacitor": "A film of polar (Pca2₁) Hf₀.₅Zr₀.₅O₂ (001), 8 cation planes thick, at the polar bulk's lattice, between Ta-ended TaN(111) electrodes", "model": "It's a periodic stack at 0 K, which starts as one domain with abrupt, coherent interfaces, though the search may move their outermost anions. One slab of the electrode joins the film's top to the next image's bottom, which shorts the capacitor. The cell's area is 79.2 Å², each plane has 6 of the film's cations, and the electrodes are strained onto it. The alloy is one ordered arrangement, with the same composition in every layer, so its gap can differ from a random alloy's. Unless a change is named, the film starts stoichiometric, with each face ending in half of a plane of O, one for each outermost cation. Polarisation is counted from the cubic fluorite's, with every O kept between its two planes of cations.", "method": "Plane-wave PAW DFT in VASP 6.6.1 at 520 eV, with 2 irreducible k-points, Gaussian smearing of 0.15 eV and no spin. For each face the learned potential PET-MAD proposed structures, from a basin-hopping search of the registry and the outermost atoms' places, at one orientation of the electrode. Where it found several low ones, they were ranked by three DFT steps each, in a film of 6 cation planes whose middle was held as in the bulk. The whole stack's atoms and its third cell vector were then relaxed in r²SCAN+rVV10, with PET-MAD proposing the steps. Every other method is a single point on that structure. A barrier is the distance from the Fermi level to the film's band edge, extrapolated to its outermost cations along the straight line of the electrostatic potential at its middle's atoms, whose slope is the field. In a polar (001) fluorite that line is fitted with a tail from each face, which falls to 31% a plane, so its field is the one that the middle would have without the faces' distortions. r²SCAN+rVV10's edges are those of a crystal that repeats the film's middle, on a Γ-centred mesh and without spin–orbit coupling. Each other method's edges are those, moved by its difference from r²SCAN+rVV10 in the bulk. r²SCAN+rVV10, PBEsol, LDA and RPBE, whose gaps are too small, are each self-consistent in the whole stack, as is TASK, whose gap is wider. The values with HSE06's edges keep r²SCAN+rVV10's potential and Fermi level in the stack. The polarisation is the Berry phase of the crystal that repeats the middle, and the displacement field adds the electrons' response to the film's field, by PBEsol's optical permittivity. A layer's offset is null where it lacks a fifth or more of the bulk's anions. A contact is a pair within 1.2 times the sum of its covalent radii, and isn't a bond where anions lie between two metals.", "known_errors": "These ideal interfaces miss our marks against measured ones, which are rough, oxidised and full of defects. Our 52 barriers with HSE06's edges are a mean of 0.6 eV (28%) off, counting three that we couldn't calculate as wholly wrong, and their changes between electrodes 0.47 eV (94%), with 71% of signs right. In GaN the Fermi level always came out too near the valence band, by up to 1.2 eV. In our own tests, HSE06 in the whole stack differed from its edges alone by a mean of 0.15 eV, and by up to 0.7 (25%). An electrode twice as thick moved two stacks' barriers by up to 0.07 eV (3%), and Quantum ESPRESSO matched VASP's PBEsol barriers to a mean of 0.01 eV (under 1%). The barriers' changes on switching also miss our mark. Eight are a mean of 0.7 eV (130%) from measured ones, which is worse than guessing no change. SrRuO₃'s screening length on BaTiO₃ is 2.1 and 3.4 times two measured ones. An electrode twice as thick moved two stacks' changes by 0.05 eV (14 and 10%). Faces of nearly the same energy can have very different barriers, and the search can miss a lower one. Between HfO₂, Hf₀.₅Zr₀.₅O₂ and ZrO₂ on one electrode, beyond the usual shift between those films, 30% of the barriers differed by over 0.25 eV (14% of their mean), and the worst by 2.5 eV, which can reverse the change on switching. So such a difference may come from the face that was found, and not from the film or electrode.", "numerical_checks": "The relaxation took 7 DFT points, and left a largest force of 0.025 eV/Å. With the faces' tails fitted, r²SCAN+rVV10's voltage across the film, as the top's barrier less the bottom's, is 0.83 V, where a plain line gives 0.64. A single point with spin ended with moments of up to 0.12 µB, on Zr, and an energy 0.020 eV a cell lower. A finer k-mesh moves PBEsol's barriers by up to 0.010 eV (0.2% of its gap), and the voltage across the film from 0.758 to 0.772 V (by 2%). Spin moves r²SCAN+rVV10's barriers by up to 0.019 eV (0.4% of its gap), and the voltage across the film from 0.833 to 0.811 V (by 3%).", "the_film's_bulk": {"lattice": "stress-free", "atoms_in_its_cell": 12, "that_cell's_r²SCAN+rVV10_edges_A": [5.245, 5.035, 5.057], "angles_deg": [90.0, 90.0, 90.0], "gaps_eV": {"r²SCAN+rVV10": 4.59, "PBEsol": 4.03, "LDA": 3.97, "RPBE": 4.14, "TASK": 5.33, "HSE06": 5.75}, "the_polar_phase's_r²SCAN+rVV10_polarisation_across_the_film_uC_per_cm2": 54.7, "its_PBEsol_optical_permittivity": 5.22}, "the_electrodes": {"crystal": "rock-salt TaN", "face": "Ta-ended TaN(111)", "r²SCAN+rVV10_bulk_a_b_c_A": [4.387, 4.387, 4.387], "principal_strains_to_fit_the_film_percent": [-2.4, -2.6], "atomic_planes": 7, "atoms_in_its_first_plane": {"Ta": 10}}, "on_switching": {"about": "The downward state is the upward one inverted. Each polarity has its own lowest interfaces, so these include any change in their bonding or registry, which a real electrode may not follow. The effective screening length is ε₀ times the barrier's change over the displacement field's, and is negative where that bonding outweighs the imperfect screening.", "either_electrode": {"electron_barrier_with_the_polarisation_pointing_away_less_towards_it_eV": {"r²SCAN+rVV10": -0.83, "PBEsol": -0.76, "LDA": -0.76, "RPBE": -0.79, "TASK": -0.93, "the_methods_agree_in_sign": "yes", "PBEsol_on_a_finer_k-mesh": -0.77, "r²SCAN+rVV10_with_spin": -0.81}, "r²SCAN+rVV10_effective_screening_length_A": -0.058}}, "polarised_upwards": {"outcome": "It stays polar, with 112% of the bulk's polarisation across its middle.", "between_the_outermost_cation_planes_A": 17.6, "barriers_at_the_bottom_and_top_eV": {"HSE06's edges on r²SCAN+rVV10's line-up": {"for_electrons": [1.44, 2.27], "for_holes": [4.35, 3.51]}, "r²SCAN+rVV10": {"for_electrons": [1.02, 1.85], "for_holes": [3.61, 2.78]}, "PBEsol": {"for_electrons": [0.83, 1.59], "for_holes": [3.23, 2.47]}, "LDA": {"for_electrons": [0.79, 1.55], "for_holes": [3.22, 2.45]}, "RPBE": {"for_electrons": [0.88, 1.67], "for_holes": [3.29, 2.51]}, "TASK": {"for_electrons": [1.27, 2.2], "for_holes": [4.09, 3.16]}, "PBEsol_on_a_finer_k-mesh": {"for_electrons": [0.82, 1.59], "for_holes": [3.24, 2.47]}, "r²SCAN+rVV10_with_spin": {"for_electrons": [1.04, 1.85], "for_holes": [3.59, 2.78]}}, "upward_field_in_the_film_MV_per_cm": {"r²SCAN+rVV10": 4.7, "PBEsol": 4.3, "LDA": 4.3, "RPBE": 4.5, "TASK": 5.3}, "r²SCAN+rVV10_in_the_middle": {"upward_polarisation_of_its_structure_at_no_field_uC_per_cm2": 61.5, "upward_displacement_field_uC_per_cm2": 63.7, "strain_across_the_film_percent": -0.4}, "r²SCAN+rVV10_cation_planes_from_the_bottom": {"height_A": [0.0, 2.49, 5.02, 7.54, 10.06, 12.58, 15.09, 17.6], "cations'_offset_above_their_layer's_anions_A": [null, 0.31, 0.32, 0.32, 0.32, 0.33, 0.32, null], "that_offset_in_the_bulk_A": [0.29, 0.29, 0.29, 0.29, 0.29, 0.29, 0.29, 0.29], "states_at_the_Fermi_level_per_eV_and_cation": [0.24, 0.012, 0.0011, 0.00011, 5.8e-05, 0.00072, 0.008, 0.19], "cations'_mean_Bader_charge_e": [2.32, 2.66, 2.67, 2.67, 2.67, 2.67, 2.66, 2.16]}, "r²SCAN+rVV10_interfaces": {"bottom": {"outermost_cations_to_the_electrode's_first_plane_A": 2.83, "that_plane's_buckling_A": 0.09, "outermost_non-metals'_heights_beyond_those_cations_A": {"O": [1.44, 1.5, 1.51, 1.52, 1.56, 1.57]}, "contacts_from_the_film_to_the_electrode": [{"pair": "O–Ta", "per_nm2": 22.7, "shortest_and_mean_A": [2.12, 2.19]}, {"pair": "Hf–Ta", "per_nm2": 12.6, "shortest_and_mean_A": [2.94, 3.47]}, {"pair": "Zr–Ta", "per_nm2": 13.9, "shortest_and_mean_A": [2.99, 3.49]}], "Bader_charge_of_the_electrode's_nearer_half_e_per_nm2": 5.06, "outermost_non-metals'_mean_Bader_charges_e": {"O": -1.35}, "search": "PET-MAD relaxed 192 structures, and DFT tried 3. In J/m² over the chosen one they had 0.03, 0.00, 0.03 in r²SCAN+rVV10, roughly, and -0.04, 0.00, 0.06 on PET-MAD."}, "top": {"outermost_cations_to_the_electrode's_first_plane_A": 2.55, "that_plane's_buckling_A": 0.4, "outermost_non-metals'_heights_beyond_those_cations_A": {"O": [0.27, 0.28, 0.52, 0.55, 0.9, 1.01]}, "contacts_from_the_film_to_the_electrode": [{"pair": "O–Ta", "per_nm2": 10.1, "shortest_and_mean_A": [2.01, 2.14]}, {"pair": "Zr–Ta", "per_nm2": 15.1, "shortest_and_mean_A": [2.89, 3.31]}, {"pair": "Hf–Ta", "per_nm2": 15.1, "shortest_and_mean_A": [2.92, 3.36]}], "Bader_charge_of_the_electrode's_nearer_half_e_per_nm2": 1.38, "outermost_non-metals'_mean_Bader_charges_e": {"O": -1.32}, "search": "PET-MAD relaxed 192 structures, and DFT tried 4. In J/m² over the chosen one they had 0.05, 0.47, 0.44, 0.00 in r²SCAN+rVV10, roughly, and -0.09, -0.09, -0.05, 0.00 on PET-MAD."}}, "r²SCAN+rVV10_structure": {"formula": "O96Hf24Zr24Ta40N30", "cell_A": [[5.245, 0.0, 0.0], [0.005, 15.105, 0.0], [1.672, 1.367, 31.057]], "only_these_atoms_are_printed": "those from 0.7 Å inside the outermost cations' planes to 3.7 Å outside", "atoms_x_y_z_A": "Ta 0.75 9.24 -2.88; Ta 0.78 6.29 -2.87; Ta 3.41 7.74 -2.87; Ta 3.30 10.75 -2.84; Ta 3.33 4.78 -2.83; Ta 0.78 0.21 -2.83; Ta 0.76 3.22 -2.82; Ta 0.71 12.29 -2.80; Ta 3.41 1.76 -2.80; Ta 3.38 13.78 -2.78; O 4.23 9.27 -1.57; O 4.33 6.23 -1.56; O 4.18 12.15 -1.52; O 1.50 10.74 -1.51; O 1.51 4.75 -1.50; O 4.24 3.43 -1.44; Zr 2.55 12.60 -0.06; Hf 5.15 15.08 -0.03; Zr 2.52 2.48 -0.03; Hf 5.13 4.93 0.01; Zr 2.58 7.52 0.03; Hf 5.23 10.06 0.08; O 0.85 6.59 0.68; Hf 0.37 2.60 17.52; Hf 0.16 12.64 17.55; Zr 2.72 10.04 17.58; Zr 2.89 4.81 17.59; Hf 0.27 7.68 17.64; Zr 2.95 14.84 17.69; O 4.64 10.75 17.86; O 2.08 12.00 17.88; O 1.80 6.41 18.12; O 4.29 1.23 18.15; O 1.72 1.27 18.50; O 4.46 6.12 18.61; Ta 4.58 10.68 19.90; Ta 1.94 12.12 19.94; Ta 1.71 3.07 20.07; Ta 4.30 1.59 20.12; Ta 1.81 6.12 20.13; Ta 4.30 4.62 20.19; Ta 1.68 0.09 20.26; Ta 1.82 9.14 20.26; Ta 4.36 13.62 20.27; Ta 4.30 7.58 20.29"}}, "notes_on_the_results": {"doubts": ["In this stack, the bottom electrode's plane 1, counted from the film, slid over the next by 1.7 Å, out of its crystal's stacking."]}, "run_times": ["r²SCAN+rVV10 relaxation of the film's bulk crystal in VASP (12 atoms): 974 s on 32 vCPUs (AMD EPYC).", "r²SCAN+rVV10, PBEsol, LDA, RPBE, TASK band edges of the film's bulk crystal in VASP (12 atoms): 110 s on 32 vCPUs (AMD EPYC).", "HSE06 band edges of the film's bulk crystal in VASP (12 atoms): 2,856 s on 32 vCPUs (AMD EPYC).", "r²SCAN+rVV10 Berry phases and PBEsol optical permittivity of the film's bulk crystal in VASP (12 atoms): 1,084 s on 32 vCPUs (AMD EPYC).", "r²SCAN+rVV10 relaxation of an electrode's bulk crystal in VASP (8 atoms): 528 s on 16 vCPUs (AMD EPYC).", "search for an interface's structure with the learned potential PET-MAD, 2 runs (142 atoms): 635 to 644 s each on 32 vCPUs (AMD EPYC, Intel Xeon).", "first relaxation of a capacitor with the learned potential PET-MAD, 7 runs (178 to 214 atoms): 24 to 48 s each on 8 vCPUs (AMD EPYC, Intel Xeon).", "r²SCAN+rVV10 relaxation of a capacitor in VASP, with steps from PET-MAD, 7 runs (178 to 214 atoms): 2,702 to 5,963 s each on 32 vCPUs (AMD EPYC).", "r²SCAN+rVV10 single point of a capacitor in VASP, with Bader charges by critic2 (214 atoms): 1,119 s on 32 vCPUs (Intel Xeon).", "PBEsol, LDA, RPBE single points of a capacitor in VASP (214 atoms): 1,859 s on 32 vCPUs (AMD EPYC).", "PBEsol single point of a capacitor in VASP (214 atoms): 2,198 s on 32 vCPUs (AMD EPYC).", "r²SCAN+rVV10 single point of a capacitor with spin in VASP (214 atoms): 3,561 s on 32 vCPUs (AMD EPYC).", "TASK single point of a capacitor in VASP (214 atoms): 1,673 s on 32 vCPUs (AMD EPYC).", "r²SCAN+rVV10 band edges and Berry phase of a crystal that repeats the film's middle in VASP (12 atoms): 333 s on 32 vCPUs (AMD EPYC)."]}